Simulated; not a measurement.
{"formula": "La2Zn4Ga3Sn", "space_group": "P-4m2", "property": "relaxed structure and formation energy", "method": {"name": "r²SCAN", "program": "dft", "known_error": "On alloys and other crystals with few anions or none in our tests, it missed measured formation enthalpies by 0.05 eV per atom and volumes by 1.5% on average. Its competing phases and elements may have used any of our builds. Put on one zero, their energies agreed within 0.13 meV per atom in nine of ten, but about one magnetic run in fifty ended in another state."}, "notes": ["A learned potential took the relaxation's first steps, and DFT finished it. No distortion of lower symmetry was looked for, except any that an order of spins or orbitals brings, so the crystal may be unstable against one.", "The values with spin–orbit coupling rest on a further run, with no atom moved. All the others leave it out.", "The hull is built from a list of measured and predicted phases of these elements, in the same method. Most of those were relaxed by a learned potential and then loosely by DFT, which in a few left the potential's cell as it was.", "The states at the Fermi level are averaged over about 0.1 eV.", "A label such as Zn1 counts that element's sites, in the structure's order.", "Our list of phases has no other structure of this formula, so none was compared.", "r²SCAN puts grey tin, the reference for Sn, about 0.1 eV per atom too far below white tin, the metal (against the real difference in Mehl et al., arXiv:2010.07168). So a metal's formation energy can be about 0.1 eV too high for each Sn atom, as our fit to measured intermetallics also finds, with a wide scatter. That changes its energy above the hull only where elemental Sn is a competing phase."], "structure": {"cell": {"a": 4.376, "c": 10.653}, "sites": [["La", "2g", 0, 0.5, 0.2386], ["Zn", "1a", 0, 0, 0], ["Zn", "1b", 0.5, 0.5, 0], ["Zn", "2g", 0, 0.5, 0.6455], ["Ga", "1c", 0.5, 0.5, 0.5], ["Ga", "2g", 0, 0.5, 0.8739], ["Sn", "1d", 0, 0, 0.5]], "relaxed_in": "r²SCAN", "before_relaxation": {"source": "a calculated one from the Alexandria database", "space_group": "P-4m2", "cell": {"a": 4.4, "c": 10.768}, "sites": [["La", "2g", 0, 0.5, 0.2378], ["Zn", "1a", 0, 0, 0], ["Zn", "1b", 0.5, 0.5, 0], ["Zn", "2g", 0, 0.5, 0.6465], ["Ga", "1c", 0.5, 0.5, 0.5], ["Ga", "2g", 0, 0.5, 0.8737], ["Sn", "1d", 0, 0, 0.5]]}}, "values": {"formation_energy_eV_per_atom": -0.545, "energy_above_hull_meV_per_atom": 21, "cohesive_energy_eV_per_atom": 3.1, "band_gap_eV": 0.0, "states_at_fermi_level_per_eV_per_atom": 0.31, "unenhanced_sommerfeld_coefficient_mJ_per_K2_per_mol_of_atoms": 0.72, "density_g_per_cm3": 7.06, "volume_Å3_per_atom": 20.4, "magnetic_order": "none", "formation_energy_with_spin_orbit_eV_per_atom": -0.546, "band_gap_with_spin_orbit_eV": 0.0, "states_at_fermi_level_with_spin_orbit_per_eV_per_atom": 0.31, "dimensions_of_bonding": 3, "is_polar": false, "nearest_neighbours_Å": {"Zn–Ga": 2.43, "Zn–Sn": 2.68, "La–Ga": 3.32}, "neighbours": {"La": "6 Ga (4 at 3.32 and 2 at 3.54 Å), 8 Zn (4 at 3.33 and 4 at 3.35 Å) and 2 Sn at 3.54 Å", "Zn1 and Zn2": "4 Ga at 2.57 Å, 4 Zn at 3.09 Å and 4 La at 3.35 Å [distorted cuboctahedron]", "Zn3": "3 Ga (1 at 2.43 and 2 at 2.68 Å), 2 Sn at 2.68 Å and 4 La at 3.33 Å", "Ga1": "4 Zn at 2.68 Å, 4 Sn at 3.09 Å and 4 La at 3.54 Å [distorted cuboctahedron]", "Ga2": "5 Zn (1 at 2.43 and 4 at 2.57 Å) and 4 La at 3.32 Å", "Sn": "4 Zn at 2.68 Å, 4 Ga at 3.09 Å and 4 La at 3.54 Å [distorted cuboctahedron]"}, "lowest_mixture_of_other_formulas": [{"formula": "LaZn2Ga2", "space_group": "I4/mmm", "share_of_atoms": 0.75, "formation_energy_eV_per_atom": -0.59, "structure_is_from": "Alexandria"}, {"formula": "La2Zn3Sn6", "space_group": "Cmcm", "share_of_atoms": 0.146, "formation_energy_eV_per_atom": -0.445, "structure_is_by_analogy": true}, {"formula": "LaZnSn", "space_group": "P6_3/mmc", "share_of_atoms": 0.061, "formation_energy_eV_per_atom": -0.77, "structure_is_from": "the Materials Project"}, {"formula": "LaZn13", "space_group": "Fm-3c", "share_of_atoms": 0.043, "formation_energy_eV_per_atom": -0.249, "structure_is_from": "the Materials Project"}], "energy_above_that_mixture_meV_per_atom": 21}, "notes_on_the_results": {"notes": ["The formation energy is relative to double hcp La, hcp Zn, α-Ga and grey Sn.", "No lower state came from starting with parallel or opposed spins."]}, "run_times": {"relaxation_and_ground_state": ["The learned potential PET-MAD, first guess at the structure, which DFT may not use (10 atoms): 14 s on 4 vCPUs (AMD EPYC).", "r²SCAN single point, 8 runs (10 atoms): from 12 s (196 k-points, light settings) to 31 s (192 k-points, spin-polarised, light settings) on 4 vCPUs (AMD EPYC), summing to 2.6 min.", "r²SCAN single point, 4 runs (20 atoms, spin-polarised, light settings): from 12 s (98 k-points) to 20 s (96 k-points) on 16 vCPUs (AMD EPYC), summing to 62 s.", "r²SCAN relaxation (10 atoms, 196 k-points, 5 steps): 12 s on 16 vCPUs (AMD EPYC).", "r²SCAN single point with band energies (10 atoms, 256 k-points, bands at 121 k-points): 13 s on 16 vCPUs (AMD EPYC).", "r²SCAN single point with density of states (10 atoms, 147 k-points, 1,176-point k-mesh for the density of states): 13 s on 16 vCPUs (AMD EPYC).", "r²SCAN+SOC single point with density of states (10 atoms, 147 k-points, 1,176-point k-mesh for the density of states): 34 s on 16 vCPUs (AMD EPYC).", "Together these used 47 vCPU-minutes."]}}